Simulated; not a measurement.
{"series": "The residual resistivity of aluminides with W on sites of Al, about 6 for each 100 of all the crystal's sites", "what_changes": "the host", "about": "These values are gathered from the members' own records, and the series may have further members that aren't given here. A pair of members is compared in the methods that have both. The methods disagree on it if two put it in opposite orders, each by more than any stated margin, and it's otherwise too close to tell if one is within that margin. Signs are counted likewise. A percentage is null where the mean size is within the margin. Agreement between methods doesn't show that they're right.", "quantities": [{"quantity": "the residual resistivity, in µΩ·cm", "methods_and_checks": ["The Kubo–Greenwood formula on plane-wave DFT in VASP, with our own extrapolation from an added scattering rate η to none, in three random supercells of about 200 sites, with their atoms at rest after relaxations by a learned potential and then PBEsol. The cells' scatter leaves a value unsure by several per cent or more, in all the methods alike, so close members' order is unsure. We didn't calculate whether a crystal would hold so much disorder. We compared about 680 of our results with about 3 defects for each 100 sites, in PBEsol, with the dilute limit by another method and program, which they needn't match exactly. In hosts with ample carriers, about 530 defects with no spin gave a median of 0.99 times that limit, with four fifths between 0.78 and 1.22 times, and all between 0.3 and 2.5. Another 70 weak scatterers, whose limit is under 5 µΩ·cm, gave 0.8 to 2.3 times, and 34 that were run with spin 0.2 to 1.9. In semimetals and other hosts with few carriers, 46 gave 0.1 to 3.3 times. That leaves out the cases that we call unresolved and ten whose guests lay in another place, and no larger amount was compared. The functionals share these errors, so their spread is no bound on them. This method narrowly passed its lab check on crystals. r²SCAN (or PBEsol, for three with moments) was off by a factor of 1.32 on average, where our limit for passing is 1.35, against the measured residual resistivities of 21 crystals with 2 to 26% of vacancies or solutes. It gave 0.6 to 1.3 times the measured value, but 3.5 times for one nitride whose perfect crystal is unstable. It put in the right order all ten pairs that differ only in amount, and whose measured values differ by over 20%. None had interstitials or exchanged atoms, and none was of NiAl, TiN, Ru, Mo, Rh or Ir."], "members": [{"member": "Al3Sc (L12), with 5.8 for each 100 of all its sites, which is 8% of its Al sites", "r²SCAN": 122.0, "PBEsol": 124.0, "LDA": 125.0}, {"member": "CuAl2 (θ phase), with 6.2 for each 100 of all its sites, which is 9% of its Al sites", "r²SCAN": 91.5, "PBEsol": 86.6, "LDA": 85.3}, {"member": "NiAl (CsCl type), with 6.1 for each 100 of all its sites, which is 12% of its Al sites", "r²SCAN": 83.6, "PBEsol": 86.1, "LDA": 86.8}, {"member": "RuAl (CsCl type), with 6.1 for each 100 of all its sites, which is 12% of its Al sites", "r²SCAN": 31.7, "PBEsol": 32.6, "LDA": 32.9}], "agreement": {"margin": 2.0, "all methods": {"on_each_member's_sign": {"agree": 4, "disagree": 0}, "on_each_pair's_order": {"agree": 5, "disagree": 0, "too_close_to_tell": 1}}, "PBEsol against r²SCAN": {"on_each_member's_sign": {"agree": 4, "disagree": 0}, "on_each_pair's_order": {"agree": 5, "disagree": 0, "too_close_to_tell": 1}, "mean_difference": 0.125, "mean_absolute_difference_as_percent_of_the_mean_size": 3.1, "mean_absolute_difference_in_changes_between_members_as_percent_of_their_mean_size": 8.4}, "LDA against r²SCAN": {"on_each_member's_sign": {"agree": 4, "disagree": 0}, "on_each_pair's_order": {"agree": 5, "disagree": 0, "too_close_to_tell": 1}, "mean_difference": 0.3, "mean_absolute_difference_as_percent_of_the_mean_size": 4.1, "mean_absolute_difference_in_changes_between_members_as_percent_of_their_mean_size": 10.8}}}]}